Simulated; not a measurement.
{"formula": "OsS2", "space_group": "Pa-3", "property": "relaxed structure and ground state", "method": {"name": "PBE", "program": "VASP 6.6.1", "in_general": "The crystal is relaxed with density functional theory in VASP, a plane-wave PAW code, using PBE, a GGA functional, with spin. DFT starts from a learned potential's guess (PET-MAD or PET-OMat) where that lies near the starting structure, and from the starting structure too where the guess goes far. A few collinear magnetic orders are tried wherever a moment survives, and the relaxation keeps the starting symmetry unless such an order lowers it. All this is at 0 K, for perfectly ordered crystals, without zero-point energy, spin–orbit coupling, a Hubbard U or long-range dispersion forces. VASP gives the energies, forces and stresses, and our own optimiser moves the atoms and the cell, with the stress corrected for the finite cutoff."}, "structure": {"cell": {"a": 5.664}, "sites": [["Os", "4a", 0, 0, 0], ["S", "8c", 0.3837, 0.3837, 0.3837]], "relaxed_in": "PBE", "starting_structure": "a measured one from the Crystallography Open Database", "before_relaxation": {"space_group": "Pa-3", "cell": {"a": 5.619}, "sites": [["Os", "4a", 0, 0, 0], ["S", "8c", 0.3862, 0.3862, 0.3862]]}}, "values": {"volume_Å3_per_atom": 15.14, "density_g_per_cm3": 9.3, "formation_energy_eV_per_atom": -0.362, "band_gap_eV": 0.0, "magnetic_order": "none"}, "measured": ["Measured at an unlisted temperature: a = 5.619 Å (Stingl et al., Zeitschrift für Kristallographie, 1992; COD 9008419). The relaxed volume is 2.4% larger. In the measured cell, the relaxed fractional coordinates put every atom within 0.03 Å of its measured place."], "notes_on_the_results": {"notes": ["Relaxed OsS₂: space group Pa-3, 12 atoms in the primitive cell, 15.14 Å³ per atom, 9.30 g/cm³", "Neighbours: Os has 6 S at 2.36 Å [OsS₆ octahedron, angles 86 to 94°]. S has 1 S at 2.28 Å and 3 Os at 2.36 Å.", "Formation energy: −0.362 eV per atom, from hcp Os (space group P6_3/mmc) and orthorhombic S₈ (space group Fddd).", "Magnetism: no moments. No lower state came from starting with parallel spins.", "Band gap (PBE): none, as the valence and conduction bands overlap, by at least 0.11 eV. The density of states at the Fermi level, averaged over about 0.1 eV, is 0.03 per eV per atom."]}, "run_times": {"this_calculation": ["VASP, PBE single point, 4 runs (12 atoms): from 21 s (32 k-points, spin-polarised, light settings) to 41 s (128 k-points, spin-polarised, light settings) on 16 vCPUs, summing to 1.9 min.", "The learned potential PET-OMat, finite-difference Hessian to precondition DFT's relaxation (12 atoms): 13 s on 4 vCPUs (Intel Xeon).", "VASP, PBE relaxation (12 atoms, 108 k-points, 3 steps): 59 s on 16 vCPUs (Intel Xeon).", "VASP, PBE single point with band energies (12 atoms, 250 k-points, bands at 198 k-points): 89 s on 16 vCPUs (Intel Xeon).", "Together these used 71 vCPU-minutes."]}}